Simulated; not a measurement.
{"formula": "Co4Nb2O9", "space_group": "P-3c1", "property": "refractive index and optical absorption", "method": {"name": "r²SCAN+U by independent particles, moved to HSE06's gap, without excitons, local fields, phonons or spin–orbit coupling", "program": "dft", "known_error": "We have no test on magnets, and in our tests on 54 other crystals with direct gaps over 1.2 eV, it missed the refractive index measured below the gap by 3% on average."}, "notes": ["In a magnet one shift for all transitions is crude, and those within an ion's own shell, which colour many such crystals, are missing.", "The onsets share the error of HSE06's gap. In our tests on 44 magnetic insulators of 3d metals, HSE06 missed the measured gap, mostly an edge of absorption, by 0.7 eV on average, and was usually too wide.", "The remaining notes are on the crystal's structure and ground state.", "In our tests on oxides, the gap in r²SCAN with a U missed measured ones by 0.5 eV on average, and was about as often too wide as too narrow.", "r²SCAN+U can choose the wrong magnetic order, or give one to a crystal that really has none."], "values": {"refractive_index_at_long_wavelengths": 2.21, "electronic_permittivity": 4.89, "refractive_index_at_589_nm": 2.29, "refractive_index_at_589_nm_by_polarisation": {"across c": 2.33, "along c": 2.22}, "birefringence_at_long_wavelengths": 0.097, "birefringence_at_589_nm": 0.109, "abbe_number": 20, "onset_of_direct_absorption_at_1_per_μm_eV": 3.53, "onset_above_band_gap_eV": 0.04, "onset_of_direct_absorption_at_10_per_μm_eV": 4.19, "direct_absorption_at_589_nm_per_μm": 0, "efficiency_of_an_ideal_solar_cell_0.5_μm_thick_by_direct_absorption_percent": 1.2}, "structure": {"cell": {"a": 5.183, "c": 14.096}, "sites": [["Co", "4d", "1/3", "2/3", 0.0158], ["Co", "4d", "1/3", "2/3", 0.3056], ["Nb", "4c", 0, 0, 0.1415], ["O", "6f", 0.2874, 0, 0.25], ["O", "12g", 0.023, 0.3421, 0.9158]], "relaxed_in": "r²SCAN+U (U = 2.3 eV on Co)", "starting_structure": "a measured one from the Crystallography Open Database"}, "ground_state": {"method": "r²SCAN+U", "program": "dft", "energy_above_hull_meV_per_atom": 1, "magnetic_order": "antiferromagnetic"}, "notes_on_the_results": {"notes": ["Every transition is moved up by 0.91 eV, which makes the least direct gap 3.49 eV, as in HSE06. That is also its band gap, to within 0.02 eV.", "The transition across r²SCAN+U's least direct gap, at M, is weak: its Kane energy 2|p|²/m is 0.02 eV, as a mean over polarisations (0.02 across c and 0.00 along c). That is summed over the 2 transitions within about 0.03 eV of the lowest. No transition at that point up to 3.0 eV higher has a mean Kane energy of 1 eV.", "Up to 10 eV, the mean ε₂, smoothed, has peaks of 4.6 at 6.7 eV, 5.0 at 8.4 eV and 5.3 at 9.4 eV."]}, "run_times": {"this_property": ["HSE06 single point with band energies (30 atoms, 36 k-points, bands at 3 k-points, spin-polarised): 3.6 min on 16 vCPUs (AMD EPYC).", "r²SCAN+U single point with independent-particle optics, 2 runs (30 atoms, 144 k-points, spin-polarised): 2.4 min (1 k-point for the optics, 104 empty bands) and 23 min (137 empty bands) on 16 vCPUs (AMD EPYC).", "Together these used 7.8 vCPU-hours."]}}